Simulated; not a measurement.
{"formula": "TmPt2Si", "space_group": "Pnma", "property": "Bader charges", "method": {"name": "r²SCAN, with Bader's analysis of the density", "program": "our DFT code", "known_error": "In our tests on ten compounds of lanthanides with 4f in the core, our DFT code's charge on the lanthanide was 0.03 to 0.08 e higher than VASP's, and no other element's differed by more."}, "notes": ["A Bader charge is not an oxidation state: in a salt it's usually smaller, and in an alloy it also counts how the atoms share the space.", "Our own script averages the atoms' charges, and gives any maximum of the density on a bond between two like atoms of a non-metal or metalloid to those atoms.", "Electrons between the atoms, as in an electride, count as an atom's unless the density has a maximum there.", "The values leave out spin–orbit coupling.", "The remaining notes are on the crystal's structure and ground state.", "Tm is calculated as trivalent, with its 4f electrons held in the core, so their moment and levels are left out. Its PAW file is pslibrary's, regenerated with an added f projector that was set by agreement with VASP.", "The ground state's values with spin–orbit coupling are our DFT code's without it, plus the changes that VASP finds in r²SCAN, since our DFT code can't add it with our PAW files that hold 4f electrons in the core."], "structure": {"cell": {"a": 7.198, "b": 6.916, "c": 5.456}, "sites": [["Tm", "4c", 0.0258, 0.25, 0.1374], ["Pt", "8d", 0.1829, 0.0503, 0.5904], ["Si", "4c", 0.3802, 0.25, 0.8641]], "relaxed_in": "r²SCAN", "starting_structure": "a calculated one from the Materials Project"}, "values": {"mean_charges_e": {"Tm": 1.76, "Pt": -1.24, "Si": 0.72}, "mean_basin_volumes_Å3": {"Tm": 13.8, "Pt": 21.4, "Si": 11.3}}, "ground_state": {"method": "r²SCAN", "program": "our DFT code", "energy_above_hull_meV_per_atom": 0, "magnetic_order_without_4f_moments": "none"}, "run_times": {"this_property": ["Our DFT code, r²SCAN single point with Bader charges (16 atoms, 350 k-points): 27 s on 16 vCPUs (AMD EPYC)."]}}